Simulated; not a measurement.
{"formula": "BaGe4O9", "space_group": "P321", "property": "core-level shift in X-ray photoemission", "of": {"line": "Ba 3d", "reference": "barium, in space group 229"}, "method": {"name": "r²SCAN without spin–orbit coupling, with a core electron taken out of one atom in a supercell of 84 atoms, and the valence electrons relaxed (ΔSCF). Our own script subtracts the reference crystal's result", "program": "VASP 6.6.1, with our DFT code and pydefect 0.10.1 for a charged supercell's images", "known_error": "In our tests on 16 lines of oxides with a gap, 11 shifts were 0.4 to 1.5 eV above the measured ones, by 1.1 on average, and the others, which were Ti's and those of the narrow-gap Bi₂O₂Se, were up to 0.8 below them."}, "notes": ["The hole leaves the supercell charged. The screening part includes a correction of +0.61 eV for its periodic images, with the electrons' permittivity of 3.2 to 3.3 that our DFT code gives in r²SCAN.", "Counted from the valence band's top, as the known error's measurements of such crystals are too, a shift tells as much of that top as of the atom's charge. Counted from the Fermi level, as most spectra are, the line would lie higher by up to that top's real distance from the conduction band. The top is r²SCAN's, whose error differs between kinds of state, so a small shift between two crystals with unlike tops may be the functional's.", "A positive shift is a higher binding energy than the reference's. The initial-state part is from the level's depth in the ground state, and the screening part is positive where the hole is screened less well than in the reference. Satellites, vibrations and surfaces are left out.", "The level's depth is from the crystal's own cell, and the screening part from two runs of the supercell with the same settings, with the hole and without. There the hole's atom is a species of its own, and the others may have softer PAW files.", "The reference was calculated at its measured structure.", "The remaining notes are on the crystal's structure and ground state.", "The gap in r²SCAN is typically 20 to 30% too narrow, by our tests."], "structure": {"cell": {"a": 11.649, "c": 4.755}, "sites": [["Ba", "3e", 0.332, 0, 0], ["Ge", "1a", 0, 0, 0], ["Ge", "2d", "1/3", "2/3", 0.1011], ["Ge", "3f", 0.821, 0, 0.5], ["Ge", "6g", 0.1498, 0.6625, 0.5916], ["O", "3f", 0.5179, 0, 0.5], ["O", "6g", 0.0636, 0.1518, 0.2352], ["O", "6g", 0.1115, 0.7868, 0.6916], ["O", "6g", 0.182, 0.5885, 0.8752], ["O", "6g", 0.2502, 0.5137, 0.3256]], "relaxed_in": "r²SCAN", "starting_structure": "a calculated one from the Materials Project"}, "values": {"binding_energy_from_the_valence_band_top_eV": 778.13, "binding_energy_shift_eV": -2.37, "initial_state_part_eV": -4.73, "screening_part_eV": 2.36, "counted_from": "the valence band's top", "reference_counted_from": "the Fermi level"}, "ground_state": {"method": "r²SCAN", "program": "our DFT code", "energy_above_hull_meV_per_atom": 0, "magnetic_order": "none"}, "run_times": {"this_property": ["Our DFT code, r²SCAN DFPT permittivity and Born charges with their ground state (42 atoms, 20 k-points, further k-points of its own for the field's response): 36 s on 16 vCPUs (AMD EPYC).", "pydefect, image-charge correction: 3 s on 4 vCPUs (AMD EPYC).", "Its runs, timed or not, include those on its reference."]}}